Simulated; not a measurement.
{"formula": "MgIn2SnAs4", "space_group": "I-42m", "property": "point defect", "of": {"defect": "C on As's site"}, "method": {"name": "HSE06 supercell at one k-point, with the atoms held where r²SCAN+rVV10 left them after a search in PBEsol, and corrected for its size", "program": "VASP 6.6.1, with our DFT code for the band gap and the permittivities, and pydefect 0.10.1 for the correction", "known_error": "Only two deep acceptors' levels were checked, which were 0.06 and 0.13 eV deeper than measured."}, "notes": ["Charges from +1 to −1 were calculated, in a supercell of 48 atoms whose images lie 11.3 Å apart. There, at one mean-value k-point, away from Γ, VASP relaxed ten defect structures with PBEsol, and then, with r²SCAN+rVV10, the best at each charge that the defect held. A relaxation stops, often at its first step in the second functional, once it is predicted to gain under 4 meV more in the first or 8 meV in the second, and that gain is counted. One that runs out of steps may have up to 50 meV left. The size correction (after Kumagai and Oba) uses a static permittivity of 13.5 to 13.7 by axis.", "Only the nearest neighbours are listed, so longer bonds may be left out.", "A shallow level's depth isn't the hybrid's own, since the model takes its mass and permittivity from the study in r²SCAN."], "caution": "Some of these results are doubtful; see the notes after them.", "values": {"host_band_gap_eV": 0.92, "stable_charges": [0, -1], "transition_levels": [{"charges": "0/-1", "above_valence_band_eV": 0.03, "below_conduction_band_eV": 0.89, "kind": "shallow acceptor"}]}, "structure": {"cell": {"a": 6.075, "c": 12.02}, "sites": [["Mg", "2a", 0, 0, 0], ["In", "4d", 0, 0.5, 0.25], ["Sn", "2b", 0, 0, 0.5], ["As", "8i", 0.2493, 0.2493, 0.1229]], "relaxed_in": "r²SCAN+rVV10", "starting_structure": "a calculated one, made by putting other elements into a structure from the Materials Project or the Crystallography Open Database and relaxing it with the learned potential PET-OMat"}, "ground_state": {"method": "r²SCAN+rVV10", "program": "our DFT code", "energy_above_hull_meV_per_atom": 0, "magnetic_order": "none"}, "notes_on_the_results": {"notes": ["VASP then ran HSE06 on two of the defect's structures and on the perfect cell, with the atoms held. Those are the states that were stable in r²SCAN or might become so, and the hybrid hasn't tested any other charge. The valence-band top is the perfect cell's highest level, moved by r²SCAN's step from its k-point to the true top, and the gap of 0.9 eV is HSE06's by our DFT code. These values leave out spin–orbit coupling, which narrows the ground state's gap by 0.10 eV.", "As the Fermi level rises through the gap, the defect's charge goes from 0 to −1. (0/−1) is shallow: no deeper state of its hole was found, and a hydrogen-like model with a calculated band mass of 0.39 free-electron masses binds it by roughly 0.029 eV. No positive state was found to be stable in the gap.", "Counting from the valence-band top, the study from r²SCAN+rVV10's energies, in the same gap, has (0/−1) shallow, about 0.029 eV from the valence-band top by a hydrogen-like model.", "At a charge of −1, it has 1 Sn at 2.17 Å, 1 Mg at 2.18 Å and 2 In at 2.24 Å, where As had 1 Mg at 2.60 Å, 1 Sn at 2.61 Å and 2 In at 2.64 Å.", "In HSE06 some of the charge is in a band at a charge of 0, so that state is left out.", "These further numbers aren't settled. A state at a charge of 0 isn't counted, since some of the charge is in a band. If it is counted, then by HSE06's own states, at 0 and −1, (0/−1) lies 0.14 eV above the valence-band top. The energy of so spread a hole depends on the cell. At its one k-point, the perfect crystal's highest filled level lies 0.14 eV below the valence-band top, and the hole gains up to 0.10 eV by exchange with itself.", "The remaining notes are on the crystal's structure and ground state.", "At its size, the gap in r²SCAN+rVV10 is typically 20 to 40% too narrow, by our tests, and can be under half the real one."]}, "run_times": {"this_property": ["Our DFT code, r²SCAN single point, 2 runs (8 atoms): 7 s (75 k-points) and 7 s (200 k-points) on 4 vCPUs.", "Our DFT code, r²SCAN single point with band energies, 3 runs (8 atoms): from 8 s (5×5×5 k-mesh, bands at 3 k-points) to 20 s (5×5×5 k-mesh, bands at 70 k-points) on 4 vCPUs, summing to 36 s.", "Our DFT code, HSE06 single point (8 atoms, 75 k-points): 20 s on 16 vCPUs (AMD EPYC).", "Our DFT code, r²SCAN DFPT Γ-point phonons, permittivity and Born charges with their ground state (8 atoms, 200 k-points, further k-points of its own for the field's response): 6 s on one H100 GPU.", "pydefect, finite-size charge corrections, 10 runs: 2 to 3 s each on 4 vCPUs (AMD EPYC), summing to 21 s.", "Its runs, timed or not, include those on the perfect crystal, and the semilocal search for the defect's structures."]}}